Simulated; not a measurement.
{"formula": "Sr3CaSi8", "space_group": "R32", "property": "electric field gradients and quadrupole couplings", "method": {"name": "r²SCAN", "program": "dft", "known_error": "In our tests on 74 crystals, 83 quadrupole couplings of various elements lay typically 10% from the measured ones, and within 25% four times in five, though small ones can be far off."}, "notes": ["The gradients are for atoms at rest. Vzz is the tensor's principal value of largest size. A coupling is the size of eQVzz/h, for the isotope's tabulated quadrupole moment Q (Stone, IAEA, INDC(NDS)-0833, 2021). A site's number counts its element's sites in the structure's order."], "caution": "Some of these results are doubtful; see the notes after them.", "values": {"sites": {"Sr": {"Vzz_1e21_V_per_m2": 3.92, "asymmetry": 0.05, "isotope": "87Sr", "quadrupole_coupling_size_MHz": 28.9, "highest_NQR_line_MHz": 4.82}, "Ca": {"Vzz_1e21_V_per_m2": 1.7, "asymmetry": 0.0, "Vzz_axis": "along c (towards a neighbouring Si)", "isotope": "43Ca", "quadrupole_coupling_size_MHz": 1.67, "highest_NQR_line_MHz": 0.359}, "Si1": {"Vzz_1e21_V_per_m2": -3.84, "asymmetry": 0.0}, "Si2": {"Vzz_1e21_V_per_m2": -3.68, "asymmetry": 0.14}}}, "structure": {"cell": {"a": 9.167, "c": 11.303}, "sites": [["Sr", "9d", 0.2503, 0, 0], ["Ca", "3b", 0, 0, 0.5], ["Si", "6c", 0, 0, 0.2069], ["Si", "18f", 0.0486, 0.6009, 0.9008]], "relaxed_in": "r²SCAN", "starting_structure": "a calculated one from the Materials Project"}, "ground_state": {"method": "r²SCAN", "program": "dft", "energy_above_hull_meV_per_atom": 15, "magnetic_order": "none"}, "notes_on_the_results": {"notes": ["At Sr, Si1 and Si2, a coarser mesh of k-points may change the gradient by up to a quarter, or by 0.04 × 10²¹ V/m² where it is small.", "The remaining notes are on the crystal's structure and ground state.", "The ground state's bands, in r²SCAN, touch or overlap only slightly, and that functional can close a real gap."]}, "run_times": {"this_property": ["r²SCAN single point with electric field gradients, 2 runs (12 atoms): 8 s (500 k-points) and 11 s (686 k-points) on 16 vCPUs (AMD EPYC)."]}}